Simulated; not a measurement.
{"material": "amorphous Si₇₅La₂₅ oxide", "nominal_atomic_percent": {"La": 8.7, "O": 65.22, "Si": 26.09}, "how_its_cells_were_made": "The learned potential PET-MAD-S 1.6 cooled 6 melts of about 100 atoms (starting temperature 3300 to 4200 K) at 73 to 93 K/ps, with its pressure corrected to DFT's, to 45% of their starting temperature, and then to 300 K in a few ps. VASP, in r²SCAN+rVV10 without spin, then relaxed each glass's atoms and volume at 0 K. Springs kept the hot anions from pairing. So fast a quench leaves more disorder than a real glass has, and the composition may really crystallise or unmix.", "cell": "Number 4 of 6. One cell's values scatter about the glass's.", "atoms_in_the_cell": {"La": 8, "O": 64, "Si": 26}, "structure": {"method": "A learned potential's quench, last relaxed in r²SCAN+rVV10 by our DFT code.", "cubic_cell_side_angstrom": 11.146, "positions_angstrom": {"La": [[2.21, 0.85, 3.28], [11.11, 9.5, 10.97], [7.16, 9.95, 1.0], [3.17, 7.39, 4.23], [7.86, 2.64, 6.61], [1.08, 5.47, 1.64], [2.78, 5.7, 7.87], [4.47, 1.36, 0.19]], "O": [[1.93, 1.74, 5.39], [0.87, 7.0, 3.72], [6.78, 6.58, 6.44], [1.56, 6.71, 6.17], [6.29, 3.6, 0.02], [3.2, 5.54, 2.89], [2.9, 1.12, 7.75], [8.95, 8.26, 7.84], [2.69, 9.95, 8.96], [8.54, 2.98, 10.32], [9.11, 3.17, 4.41], [7.01, 1.74, 4.06], [5.24, 8.57, 5.38], [10.83, 7.17, 0.57], [5.8, 10.0, 7.41], [4.4, 3.56, 4.23], [4.36, 8.09, 10.01], [0.96, 10.64, 7.05], [8.33, 5.52, 3.93], [10.38, 7.89, 5.66], [3.58, 3.47, 6.74], [10.8, 1.93, 1.09], [4.61, 1.14, 2.78], [10.58, 5.29, 5.23], [5.02, 5.55, 8.26], [7.66, 4.75, 8.36], [0.41, 1.88, 9.75], [0.44, 10.81, 2.19], [3.35, 9.96, 6.38], [9.04, 5.53, 10.54], [10.43, 4.61, 2.6], [6.4, 5.27, 2.08], [4.11, 5.75, 5.7], [8.49, 6.89, 1.72], [7.33, 9.85, 9.41], [6.93, 7.18, 8.98], [2.35, 9.14, 0.22], [10.06, 3.89, 8.53], [6.95, 1.14, 0.48], [5.3, 0.47, 9.45], [10.43, 10.39, 9.04], [7.38, 0.92, 7.84], [7.89, 8.72, 5.44], [1.27, 3.22, 7.61], [4.03, 7.74, 1.49], [6.55, 7.24, 3.72], [8.87, 8.16, 10.51], [9.36, 0.96, 3.07], [1.24, 3.88, 0.01], [1.92, 7.42, 9.32], [2.95, 9.59, 2.93], [2.16, 1.35, 0.53], [6.61, 10.47, 3.09], [5.22, 0.18, 5.17], [10.36, 1.5, 7.48], [4.36, 3.65, 1.59], [4.77, 5.74, 0.03], [4.63, 10.26, 0.86], [9.63, 10.36, 6.45], [8.1, 2.99, 1.89], [6.12, 3.87, 6.16], [2.1, 3.18, 2.81], [6.45, 7.81, 0.5], [9.43, 10.74, 0.81]], "Si": [[3.5, 9.31, 1.46], [9.28, 6.86, 0.3], [4.64, 4.22, 5.69], [6.65, 7.71, 5.29], [0.93, 2.31, 0.12], [5.82, 0.57, 3.68], [2.41, 2.33, 6.76], [0.26, 6.73, 5.2], [4.99, 7.35, 0.19], [8.37, 2.2, 3.28], [2.85, 8.6, 9.85], [10.3, 0.54, 1.8], [8.8, 4.34, 9.49], [2.47, 10.71, 7.55], [7.45, 6.25, 2.8], [6.43, 10.98, 8.56], [6.52, 5.97, 7.96], [9.71, 4.68, 3.99], [7.98, 8.38, 9.13], [7.54, 2.6, 0.41], [11.11, 2.63, 8.41], [4.95, 10.03, 6.08], [10.61, 10.99, 7.58], [5.47, 4.63, 0.95], [3.48, 3.95, 2.96], [9.24, 8.79, 6.34]]}}, "density": {"method": "The volume that VASP's r²SCAN+rVV10 gave after the learned potential's quench.", "known_error": "It was 4% from the measured density (root mean square) in 45 oxide glasses and dense films.", "g_per_cm3": 3.44}, "thermal_conductivity": {"method": "Calculated by the harmonic theory of Allen and Feldman, in r²SCAN+rVV10 without spin, by our plane-wave PAW DFT code. That relaxed the cell's atoms again at its volume, to 0.003 eV/Å, and found its force constants by perturbation theory, at 500 eV and Γ. They were interpolated to 4×4×4 wavevectors, with the long-ranged forces of the Born charges. A mode's diffusivity sums its couplings to the others by the heat flux, and we gave that sum's delta function a Gaussian's standard deviation of 1.4 meV, which is four spacings of the lower half of the modes. The modes have Bose–Einstein statistics, and the structure is frozen at every temperature. Anharmonicity, the long free paths of sound waves, any electrons' heat and a film's interfaces are left out.", "known_error": "It usually reads low, and it failed its check on films. For about 55 bulk oxide glasses at room temperature, it gave a median 0.8 of the measured value, and 0.65 to 1.1 for eight in ten. About a quarter of those were measured as diffusivities, which we multiplied by our own heat capacities. For 19 oxide and nitride films the median was 0.8 too, but that range was 0.5 to 1.6, and it predicted the changes between one laboratory's films no better than assuming none. In–Zn and In–Ga–Zn oxides read 0.45 to 0.75, and no oxide of Hf or Zr could be checked. Other temperatures are nearly unchecked, and the cold values can be much lower still, as Si₃N₄'s was at 100 K.", "at_300_k_w_per_m_k": 0.71, "along_x_y_and_z_at_300_k_w_per_m_k": [0.71, 0.726, 0.693], "by_temperature_w_per_m_k": {"100 K": 0.375, "150 K": 0.504, "200 K": 0.594, "250 K": 0.659, "300 K": 0.71, "400 K": 0.781, "500 K": 0.827, "600 K": 0.857}}, "dielectric_response": {"method": "Perturbation theory in r²SCAN+rVV10 by our DFT code, on a shifted 2×2×2 mesh, with the ions' part from the harmonic modes at Γ. One soft mode can dominate that part in a cell.", "known_error": "These weren't themselves checked against measurements. In 356 oxide cells both constants were a median 2% above those of a method in VASP, whose static constant erred by about 25% against measured oxides. That one was 1.6 to 1.8 times too high for five of nine films with much La or Zr, and only 0.4 to 0.6 of the four highest measured constants, those of Nb₂O₅, SrTa₂O₆, LaLuO₃ and a bismuth borate.", "electronic_dielectric_constant": 2.69, "static_dielectric_constant": 7.54, "mean_born_charges_e": {"La": 3.91, "O": -1.83, "Si": 3.29}}, "run_times": ["r²SCAN+rVV10 relaxation, perturbation theory with a field and Allen–Feldman sums in our DFT code (98 atoms): 430 s on 16 vCPUs (AMD EPYC)."]}